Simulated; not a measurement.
{"formula": "ScCoGa4", "space_group": "Cmcm", "property": "optical response and colour of a metal", "method": {"name": "r²SCAN", "program": "dft", "known_error": "In our tests on 21 metals, its reflectance near 633 nm missed the measured one by 4 percentage points in the median, but by 19 to 28 in copper, TiN and AuAl₂, and in an earlier test by 38 in VN."}, "notes": ["The spectrum is that of independent particles, without local fields or spin–orbit coupling. The free electrons' damping isn't calculated, but taken as 0.1 eV. The transitions between bands are smeared by 0.1 eV, and their lifetimes, which would smooth peaks and dips, are left out.", "A reflectance is a flat surface's at normal incidence, and the colour is that of its mirror reflection in daylight. They and ε are means over polarisations. The film is free-standing and has that mean ε, and the sunlight is AM1.5G. The sphere is far smaller than the wavelength, and a value for a range is a mean over photon energy.", "The lowest plasmon is taken as the first energy at which ε₁ rises through zero with an ε₂ under 2, or under 5 if that zero is sharp. The strongest peak of energy loss can lie far higher. Over 8 eV ε₁ often grazes zero, so the plasmon can be many eV wide, and another zero could have counted. Its energy hasn't been tested against measurement.", "The remaining notes are on the crystal's structure and ground state.", "r²SCAN puts the magnetic metals Cr, Fe and Co too low in energy beside many of their compounds, so one that has been made can seem unstable, most of all where that element is among its competing phases."], "values": {"unscreened_plasma_energy_of_free_electrons_eV": 4.4, "least_unscreened_plasma_energy_over_polarisations_eV": 2.99, "polarisation_of_plasmon_and_onset": "along a", "lowest_plasmon_eV": 14.85, "interband_onset_eV": null, "reflectance_percent": {"450 nm": 60, "550 nm": 58, "633 nm": 58, "650 nm": 58}, "permittivity_at_633_nm": {"ε1": 1.9, "ε2": 27}, "interband_ε2": {"0.5 eV": 55, "0.75 eV": 48, "1 eV": 38, "1.25 eV": 35, "1.5 eV": 28, "2 eV": 27, "3 eV": 19, "5 eV": 11}, "colour_CIELAB": {"L*": 81, "a*": 0, "b*": -1, "C*": 1}, "sunlight_absorbed_by_an_opaque_piece_percent": 39, "daylight_through_a_10_nm_film_percent": 16, "width_of_hyperbolic_range_eV": 0.0, "absorption_of_a_small_sphere_in_water_um2_per_um3": {"400 to 700 nm": 11, "700 to 1350 nm": 4.3}, "mean_interband_ε2_from_800_to_2500_nm": 40}, "structure": {"cell": {"a": 3.982, "b": 14.829, "c": 6.371}, "sites": [["Sc", "4c", 0, 0.3743, 0.25], ["Co", "4c", 0, 0.7226, 0.25], ["Ga", "4a", 0, 0, 0], ["Ga", "4c", 0, 0.5669, 0.25], ["Ga", "8f", 0, 0.1844, 0.0478]], "relaxed_in": "r²SCAN", "starting_structure": "a calculated one from the Alexandria database"}, "ground_state": {"method": "r²SCAN", "program": "dft", "energy_above_hull_meV_per_atom": 56, "magnetic_order": "none"}, "notes_on_the_results": {"notes": ["The free electrons' plasma energy is 4.40 eV (5.4 along a, 3.0 along b and 4.4 along c). The plasmon is given for light polarised along a, where the crystal conducts best. That polarisation's ε₁ first rises through zero at 1.93 eV, but with an ε₂ of 23 that is too damped to count as a plasmon. The lowest zero that is sharp, or has little loss, is the plasmon at 14.85 eV.", "For light polarised along a, the ε₂ of the transitions between bands is already over 1 at 0.3 eV, the lowest energy that is looked at, so no onset is given. A clear window, in which it stays under 1 just above the plasmon, is looked for only where the plasmon lies under 5 eV.", "At 633 nm, by axis, ε is 0.13 + 22i along a, 6.9 + 30i along b and −1.4 + 30i along c. Depending on the polarisation, it reflects 55% along a, 57% along b and 61% along c, a contrast of 5 points by the unrounded values.", "The absorption of a small sphere of it in water has no strong, clear peak between 0.5 and 5 eV, but rises to 50 μm² per μm³ by 5 eV. The sphere's plasmon needs ε₁ near −3.5 and a small ε₂.", "From 0.47 eV to 2.47 eV, ε₁ is negative for one polarisation and positive for another. But to count as hyperbolic it has to be larger in size than ε₂ in both, and no such range is 0.05 eV wide. Within that stretch it comes nearest at 1.48 eV, where ε is −7.6 + 29i along a, 10 + 28i along b and −3.3 + 31i along c."]}, "run_times": {"this_property": ["r²SCAN single point with independent-particle optics (12 atoms, 360 k-points, 180-point k-mesh for the optics, 159 bands, k·p interpolation between the k-points): 2.4 min on 4 vCPUs (AMD EPYC)."]}}